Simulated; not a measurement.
{"material": "amorphous Zr₉₁La₉ oxide", "family": "amorphous high-κ oxides", "design": {"base": "Zr", "second": "La", "second_percent": 9, "third": null, "third_percent": 0, "fourth": null, "fourth_percent": 0, "nitrogen": 0}, "nominal_atomic_percent": {"La": 3.05, "O": 66.16, "Zr": 30.8}, "method": "One cell of this glass, which learned potentials quenched from the melt and DFT then relaxed. One cell's values scatter about the glass's. Springs kept the hot anions from pairing. So fast a quench leaves more disorder than a real glass has, and the composition may really crystallise or unmix. VASP then calculated the cells in r²SCAN+rVV10 at one k-point, without spin. A cell counts as relaxed if no force is over 0.15 eV/Å. A learned potential proposes how the ions follow a strain or a field, and directions in which it slides are pinned. That can leave one cell's modulus a fifth too high. The moduli are Voigt's averages, an upper bound. Neighbours are counted within 1.32 times the cation's usual distance to its three nearest anions, and their means are over the cations. The mean bond length averages each kind of bond's median. The formation energy is from the elements' crystals and molecules, whose runs had their own cutoff and k-meshes, with no correction. The electrons' responses are plain r²SCAN's. The spectrum is of independent electrons on a finer mesh, with the empty bands raised by HSE06's shift. Tauc's line is fitted where α is 30,000 to 200,000 per cm, and no gap is given where it ends well below the cells' lowest transitions. The index is at 633 nm, from ε∞ in a finite field, with that spectrum's dispersion.", "check_against_measurements": {"summary": "Against measurements on dense films and bulk glasses of oxides and oxynitrides, this method's mean error, and its root-mean-square error in a change, were: density 1% low and 5% (45 cases); Young's modulus 18% low and 21% (29 cases); index 1% high and 3% (34 cases); dielectric constant κ 3% low and 37% (76 cases); Tauc gap 13% low and 23% (31 cases, and 1 with no value). Over amorphous materials of all sorts, they were 1% high and 2% for 50 bond lengths, and 1% high and 13% for 53 coordination numbers. No formation energy or thermal conductivity was compared.", "properties": {"density": {"bar": "met", "least_change_taken_as_resolved": "12%"}, "Young's modulus": {"bar": "missed, with an error in a change of 21% (23% among films), against a bar of 11% and 64% for predicting no change", "least_change_taken_as_resolved": "26%"}, "refractive index": {"bar": "missed, with an error in a change of 4.1% among films, against a bar of 3.5% and 19% for predicting no change", "least_change_taken_as_resolved": "7%"}, "dielectric constant κ": {"bar": "missed, with an error in a change of 37% (45% among films), against a bar of 15% and 90% for predicting no change", "least_change_taken_as_resolved": "57%"}, "Tauc gap": {"bar": "missed, with an error in a change of 23%, against a bar of 9% and 39% for predicting no change", "least_change_taken_as_resolved": "26%"}, "mean bond length": {"bar": "missed, with an error in a change of 2.7% among films, against a bar of 2% and 22% for predicting no change", "least_change_taken_as_resolved": "4%"}, "mean coordination number": {"bar": "missed, with an error in a change of 13% (15% among films), against a bar of 10% and 69% for predicting no change", "least_change_taken_as_resolved": "17%"}}}, "known_limit": "In the comparison with measurements, five of nine films with much La or Zr had a calculated κ of 1.6 to 1.8 times the measured one, though two of LaLuO₃ had a third too little. So a rise in κ that comes from adding either may not be real.", "atoms_in_the_cell": {"La": 4, "O": 66, "Zr": 30}, "density_g_per_cm3": 5.717, "youngs_modulus_gpa": 148.466, "mean_coordination": 6.794, "mean_bond_length_angstrom": 2.183, "formation_energy_ev_per_atom": -3.705, "bulk_modulus_gpa": 111.35, "shear_modulus_gpa": 58.095, "failures": [], "structure_from_the_learned_potential": {"cubic_cell_side_angstrom": 10.834, "positions_angstrom": {"La": [[5.572, 8.235, 4.257], [3.155, 3.183, 0.238], [0.514, 1.244, 2.233], [6.344, 1.05, 5.306]], "O": [[10.003, 4.754, 8.183], [9.729, 10.613, 0.967], [6.801, 6.383, 5.217], [1.853, 10.105, 2.301], [6.527, 10.096, 7.714], [7.769, 8.213, 0.541], [1.042, 6.294, 6.918], [0.575, 8.281, 0.858], [6.147, 5.844, 0.115], [2.976, 4.252, 6.771], [10.093, 8.299, 6.276], [4.932, 5.551, 7.612], [2.507, 5.878, 9.322], [6.469, 2.661, 8.561], [1.799, 9.085, 4.754], [0.793, 4.717, 0.953], [8.443, 4.759, 0.62], [3.411, 2.092, 8.876], [1.925, 6.61, 2.464], [8.764, 6.098, 6.497], [7.36, 5.149, 8.601], [0.279, 8.593, 8.626], [9.846, 3.285, 6.203], [9.764, 0.948, 3.772], [3.346, 7.857, 0.058], [5.337, 3.299, 1.195], [7.719, 8.953, 5.545], [7.651, 7.859, 3.055], [2.907, 8.076, 7.538], [10.003, 2.504, 0.746], [5.139, 7.816, 6.522], [4.536, 10.128, 5.46], [5.699, 7.705, 8.991], [8.484, 0.959, 6.414], [7.056, 2.705, 3.425], [10.601, 6.27, 9.99], [1.818, 1.283, 4.255], [8.225, 7.964, 8.281], [5.701, 6.08, 2.749], [1.932, 10.52, 10.295], [3.58, 6.674, 4.6], [1.037, 3.295, 9.117], [4.061, 0.977, 0.924], [10.572, 6.62, 3.848], [7.477, 2.277, 0.772], [4.714, 4.186, 9.689], [10.775, 10.692, 6.82], [8.158, 5.162, 3.134], [2.534, 3.79, 2.818], [4.794, 9.928, 9.729], [4.551, 4.193, 4.304], [10.744, 0.846, 9.522], [8.727, 10.242, 9.241], [7.054, 10.732, 0.437], [1.341, 2.167, 6.646], [3.511, 5.455, 0.819], [4.48, 1.397, 3.6], [8.78, 2.923, 9.371], [4.317, 9.476, 2.514], [2.582, 10.511, 7.452], [6.88, 10.739, 3.119], [10.342, 3.38, 3.157], [1.327, 4.266, 4.975], [4.361, 2.065, 6.193], [6.731, 3.606, 6.1], [9.845, 9.059, 3.304]], "Zr": [[1.251, 9.046, 6.74], [10.072, 6.83, 8.004], [3.53, 9.83, 0.524], [4.406, 6.295, 9.842], [1.613, 6.537, 0.203], [7.401, 6.408, 1.525], [3.754, 5.512, 2.836], [6.77, 6.713, 7.352], [6.507, 4.579, 4.322], [6.86, 9.3, 9.716], [8.861, 7.355, 4.796], [0.704, 4.93, 3.192], [2.987, 2.908, 4.895], [3.237, 10.586, 3.881], [0.826, 4.177, 7.051], [8.792, 1.143, 10.422], [5.777, 1.402, 1.864], [4.497, 9.478, 7.584], [4.681, 3.321, 7.764], [8.234, 3.654, 7.501], [3.329, 6.348, 6.558], [10.376, 1.436, 5.567], [0.083, 9.709, 10.257], [8.718, 9.826, 7.1], [6.669, 3.868, 10.332], [8.604, 3.348, 2.214], [0.83, 8.374, 2.996], [8.215, 9.652, 2.109], [1.656, 1.228, 8.448], [10.345, 4.186, 10.199]]}}, "structure_relaxed_by_dft": {"cubic_cell_side_angstrom": 10.809, "positions_angstrom": {"La": [[5.568, 8.216, 4.228], [3.131, 3.19, 0.219], [0.532, 1.244, 2.209], [6.34, 1.024, 5.297]], "O": [[9.987, 4.742, 8.174], [9.703, 10.596, 0.968], [6.792, 6.369, 5.199], [1.864, 10.081, 2.287], [6.524, 10.08, 7.69], [7.748, 8.221, 0.548], [1.043, 6.292, 6.893], [0.559, 8.266, 0.865], [6.146, 5.853, 0.098], [2.98, 4.237, 6.773], [10.067, 8.266, 6.268], [4.932, 5.537, 7.591], [2.491, 5.845, 9.295], [6.461, 2.633, 8.556], [1.799, 9.048, 4.738], [0.808, 4.692, 0.95], [8.437, 4.74, 0.626], [3.404, 2.078, 8.856], [1.935, 6.597, 2.451], [8.742, 6.064, 6.484], [7.348, 5.125, 8.578], [0.292, 8.566, 8.606], [9.851, 3.286, 6.186], [9.679, 0.971, 3.705], [3.329, 7.852, 0.025], [5.316, 3.31, 1.209], [7.704, 8.947, 5.524], [7.647, 7.839, 3.047], [2.908, 8.042, 7.522], [9.979, 2.498, 0.751], [5.127, 7.786, 6.492], [4.53, 10.1, 5.445], [5.672, 7.713, 8.952], [8.478, 0.988, 6.413], [7.019, 2.694, 3.424], [10.567, 6.272, 9.987], [1.763, 1.254, 4.269], [8.211, 7.944, 8.27], [5.704, 6.055, 2.729], [1.893, 10.523, 10.295], [3.583, 6.664, 4.563], [1.034, 3.272, 9.112], [4.018, 0.998, 0.93], [10.548, 6.604, 3.822], [7.458, 2.278, 0.791], [4.712, 4.18, 9.665], [10.751, 10.665, 6.764], [8.157, 5.14, 3.138], [2.532, 3.749, 2.792], [4.776, 9.927, 9.701], [4.536, 4.191, 4.317], [10.695, 0.847, 9.481], [8.709, 10.212, 9.229], [7.015, 10.728, 0.449], [1.351, 2.166, 6.617], [3.512, 5.461, 0.807], [4.419, 1.411, 3.599], [8.751, 2.923, 9.362], [4.312, 9.466, 2.498], [2.57, 10.47, 7.442], [6.834, 10.712, 3.138], [10.342, 3.358, 3.184], [1.36, 4.286, 4.965], [4.352, 2.043, 6.187], [6.712, 3.586, 6.09], [9.827, 9.05, 3.316]], "Zr": [[1.244, 8.998, 6.724], [10.035, 6.81, 7.997], [3.507, 9.824, 0.527], [4.397, 6.29, 9.81], [1.615, 6.53, 0.198], [7.404, 6.399, 1.51], [3.759, 5.48, 2.821], [6.754, 6.689, 7.333], [6.495, 4.567, 4.317], [6.835, 9.298, 9.7], [8.844, 7.329, 4.785], [0.721, 4.912, 3.181], [2.983, 2.882, 4.888], [3.216, 10.555, 3.882], [0.842, 4.173, 7.048], [8.762, 1.147, 10.396], [5.747, 1.413, 1.867], [4.486, 9.45, 7.569], [4.678, 3.302, 7.754], [8.229, 3.622, 7.474], [3.338, 6.329, 6.518], [10.362, 1.44, 5.512], [0.055, 9.682, 10.233], [8.698, 9.808, 7.082], [6.664, 3.864, 10.31], [8.599, 3.314, 2.241], [0.829, 8.341, 2.989], [8.201, 9.654, 2.137], [1.642, 1.22, 8.428], [10.319, 4.181, 10.189]]}}, "run_times": ["melt and quench on the learned potential PET-MAD-S 1.6 (with VASP's single points, to correct its pressure), 6 runs (98 to 103 atoms): 3,134 to 9,835 s each on 4 vCPUs (AMD EPYC, Intel Xeon).", "r²SCAN+rVV10 relaxation in VASP, 6 runs (98 to 103 atoms): 296 to 1,235 s each on 16 vCPUs (AMD EPYC, Intel Xeon).", "r²SCAN response to a field in VASP, 4 runs (98 to 103 atoms): 1,962 to 3,588 s each on 16 vCPUs (AMD EPYC, Intel Xeon).", "r²SCAN+rVV10 force constants in VASP, 4 runs (98 to 103 atoms): 579 to 871 s each on 16 vCPUs (AMD EPYC).", "r²SCAN+rVV10 elastic constants in VASP, with no result: 964 s on 16 vCPUs (AMD EPYC).", "HSE06 levels in VASP, 4 runs (98 to 103 atoms): 255 to 598 s each on 16 vCPUs (AMD EPYC).", "r²SCAN optical spectrum in VASP, 4 runs (98 to 103 atoms): 699 to 2,166 s each on 16 vCPUs (AMD EPYC, Intel Xeon).", "r²SCAN+rVV10 elastic constants in VASP, 5 runs (98 to 100 atoms): 1,048 to 1,892 s each on 16 vCPUs (AMD EPYC)."]}